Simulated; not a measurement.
{"formula": "ScFe6Ga6", "space_group": "Immm", "property": "vacancy", "of": {"defect": "Fe vacancy", "site": ["Fe", "8k", 0.25, 0.25, 0.25], "charge": 0}, "method": {"name": "r²SCAN supercell, relaxed in a fixed cell", "program": "dft", "known_error": "In 25 pure metals the vacancy's energy was 0.3 eV from the measured one on average and up to 1.1 eV off; no alloy or metallic compound was checked, and of magnetic compounds only two oxides, whose O vacancies were 0.3 and 0.9 eV too high."}, "notes": ["It is in a ferromagnetic supercell of 52 atoms that repeats every 9.8 Å.", "In the compound the chemical potential of Fe is at most its element's, and wherever it is lower, the vacancy costs less by as much.", "An element's sites are numbered in the order in which the structure lists them.", "The remaining notes are on the crystal's structure and ground state.", "r²SCAN can give a metal moments that are too large, or that the real one lacks, and can choose the wrong order."], "values": {"formation_energy_with_its_atom_put_in_its_element_eV": 1.89, "the_same_with_no_atom_moved_eV": 1.95, "element_as": "ferromagnetic bcc Fe (space group Im-3m)", "change_of_net_moment_muB": -1.9}, "structure": {"cell": {"a": 4.974, "b": 8.453, "c": 8.561}, "sites": [["Sc", "2a", 0, 0, 0], ["Fe", "4h", 0, 0.2571, 0.5], ["Fe", "8k", 0.25, 0.25, 0.25], ["Ga", "4g", 0, 0.3278, 0], ["Ga", "4i", 0, 0, 0.3416], ["Ga", "4j", 0.5, 0, 0.1791]], "relaxed_in": "r²SCAN", "starting_structure": "a measured one from the Crystallography Open Database"}, "ground_state": {"method": "r²SCAN", "program": "dft", "energy_above_hull_meV_per_atom": 0, "magnetic_order": "ferromagnetic"}, "notes_on_the_results": {"notes": ["Of the sites that DFT relaxed, the cheapest is Fe2.", "Relaxing moves the nearest atoms: 4 Fe by 0.01 Å inwards; 6 Ga by 0.04 Å inwards on average.", "A learned potential (PET-OMat) gave DFT its first guesses, and found no other low minimum by pushing the atoms around this vacancy. Also relaxed: Fe1, 0.07 eV higher (its largest move is Fe's 0.04 Å)."]}, "run_times": {"this_property": ["The learned potential PET-OMat, relaxations of a supercell with a vacancy (51 atoms, 2 defect positions): 27 s on 16 vCPUs (AMD EPYC).", "r²SCAN relaxation in a fixed cell, 3 runs (3×3×3 k-mesh, spin-polarised): from 59 s to 4.7 min (both of those: 51 atoms, 5 steps) on 16 vCPUs, summing to 7.9 min.", "r²SCAN single point, 5 runs (spin-polarised): from 26 s (13 atoms, 864 k-points) to 10 min (51 atoms, 6×6×6 k-mesh) on 16 vCPUs, summing to 18 min.", "r²SCAN single point (13 atoms, 108 k-points, spin-polarised): 26 s on 4 vCPUs (Intel Xeon).", "Together these used 7.2 vCPU-hours.", "Its runs, timed or not, include those on the perfect crystal, but not any shared ones behind its element's energy."]}}